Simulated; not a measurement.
{"formula": "Ba2In", "space_group": "Pnma", "property": "surface energy and work function", "of": {"face": "(0 0 1)", "termination": "Ba, with In at 0.94 Å beneath it as cut"}, "method": {"name": "r²SCAN on a slab", "program": "dft", "known_error": "In our r²SCAN tests on four faces of Fe and Ni, work functions were 0.25 to 1.0 eV too low, and Fe's mean surface energy matched measurement; other magnets' are untested."}, "notes": ["The slab was started in the crystal's magnetic order, and no other was tried at the face.", "The surface stress is rough: in our test on one face of a metal, it went from 0.8 to 1.9 N/m with the mesh and the thickness.", "The cut breaks 16.4 Ba–Ba (4.24 to 4.41 Å) and 12.3 Ba–In (3.55 to 4.23 Å) bonds per nm², for the two new faces together.", "The slab is bare and stoichiometric. A learned potential (PET-OMat) chose its cut and starting positions, from which r²SCAN relaxed it. A reconstruction may have been missed, and no other thickness was tried."], "caution": "The crystal's structure or ground state is in some doubt; see the notes after the results.", "structure": {"cell": {"a": 8.243, "b": 5.926, "c": 10.975}, "sites": [["Ba", "4c", 0.0198, 0.25, 0.1899], ["Ba", "4c", 0.1729, 0.25, 0.5752], ["In", "4c", 0.2361, 0.25, 0.8955]], "relaxed_in": "r²SCAN", "starting_structure": "a calculated one from the Materials Project", "slab": {"atoms": 12, "thickness_A": 11.0, "surface_cell": {"a": 5.93, "b": 8.24, "gamma": 90.0}}}, "values": {"surface_energy_J_per_m2": 0.42, "work_function_eV": 2.21, "tensile_surface_stress_averaged_over_directions_N_per_m": 0.3, "outer_atoms_move_out_from_slab_middle_A": {"Ba": 0.03}}, "ground_state": {"method": "r²SCAN", "program": "dft", "energy_above_hull_meV_per_atom": 10, "magnetic_order": "ferromagnetic", "kind_of_order_is_decided_in_this_method": false}, "notes_on_the_results": {"notes": ["The remaining notes are on the crystal's structure and ground state.", "Learned potentials relaxed some other structures of this formula and put them higher, and DFT didn't calculate them, so one may still be lower.", "The magnetic order is undecided, since the lowest states are too close to rank with confidence. DFT often gives a metal weak moments that the real one lacks, so this one's may not be real."]}, "run_times": {"this_property": ["The learned potential PET-OMat, first guess at the structure, which DFT may not use (12 atoms): 9 s on 4 vCPUs (AMD EPYC).", "The learned potential PET-OMat, screening and relaxations of candidate slabs, 3 runs (at most 96 atoms): from 27 s (1 face) to 3.4 min (13 faces) on 16 vCPUs, summing to 4.7 min.", "r²SCAN relaxation in a fixed cell, 4 runs (spin-polarised, cell with vacuum): from 94 s (12 atoms, 35 k-points, 5 steps) to 14 min (24 atoms, 28 k-points, 7 steps) on 16 vCPUs (AMD EPYC), summing to 28 min.", "r²SCAN single point, 10 runs (spin-polarised): from 95 s (12 atoms, 400 k-points) to 6.1 min (48 atoms, 20 k-points, cell with vacuum) on 16 vCPUs (AMD EPYC), summing to 31 min.", "Together these used 17 vCPU-hours.", "These runs were for 4 cuts of its faces together."]}}